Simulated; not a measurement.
{"formula": "P2S7", "space_group": "P-1", "property": "Seebeck coefficient against doping and temperature", "of": {"carriers": "holes"}, "method": {"name": "Boltzmann equation at a constant relaxation time, on r²SCAN's bands with spin–orbit coupling and without rVV10", "program": "The DFT code and BoltzTraP2 26.3.1", "known_error": "In our only tests with gaps over 1 eV in r²SCAN, on three oxides and TiCoSb, whose gaps reach 2.2 eV, it fell short of all 14 measured coefficients, typically by a third. Our checks add no k-points between the lines that a note describes, so a value can occasionally be off by several times what they show, above all where many bands cross near an edge, as in a supercell."}, "notes": ["Each mass is that of one parabolic band with as many holes and the same conductivity or Seebeck coefficient.", "The values without an axis are for grains of all orientations side by side. In so low a symmetry the axes are the conductivity's principal ones, which are found anew at each doping and temperature.", "While one sign of carrier conducts, the coefficient depends on how the relaxation time changes with energy, and not on its length. The second set of values has scattering in proportion to the density of states, which in doped crystals missed measurements by more, nearly always falling short, and sometimes had the wrong sign.", "The highest power factor is sought among the dopings of 10¹⁷ to 10²¹ per cm³ that give the coefficient the carriers' own sign, and leave the Fermi level within 0.5 eV of the gap.", "Doping only moves the Fermi level in the static crystal's bands, which is crude at 10²¹ per cm³. Phonon drag and polarons are left out, and whether the crystal can be so doped or so heated isn't calculated.", "The remaining notes are on the crystal's structure and ground state.", "The gap in r²SCAN+rVV10 is typically 20 to 30% too narrow, by our tests."], "structure": {"cell": {"a": 6.018, "b": 6.497, "c": 11.102, "alpha": 82.86, "beta": 89.82, "gamma": 85.2}, "sites": [["P", "2i", 0.0546, 0.1703, 0.0644], ["P", "2i", 0.3698, 0.198, 0.5056], ["S", "2i", 0.1567, 0.8474, 0.087], ["S", "2i", 0.1489, 0.7716, 0.7863], ["S", "2i", 0.2426, 0.2507, 0.6774], ["S", "2i", 0.2836, 0.3618, 0.0487], ["S", "2i", 0.2728, 0.4318, 0.3891], ["S", "2i", 0.2834, 0.9, 0.472], ["S", "2i", 0.3747, 0.9915, 0.7872]], "relaxed_in": "r²SCAN+rVV10", "starting_structure": "a calculated one from the Materials Project"}, "values": {"net_doping_per_cm3": [1e+18, 1e+19, 1e+20, 1e+21], "seebeck_coefficient_microvolt_per_K": {"300 K": [628, 430, 235, 67], "600 K": [707, 509, 312, 128], "900 K": [757, 559, 362, 172]}, "seebeck_coefficient_with_scattering_by_density_of_states_microvolt_per_K": {"300 K": [586, 388, 196, 37], "600 K": [662, 464, 267, 78], "900 K": [708, 510, 312, 119]}, "seebeck_coefficient_by_axis_microvolt_per_K": {"best conducting": {"300 K": [635, 437, 242, 62], "600 K": [702, 504, 306, 115], "900 K": [746, 548, 350, 158]}, "second": {"300 K": [587, 389, 197, 113], "600 K": [726, 529, 336, 181], "900 K": [795, 596, 400, 214]}, "third": {"300 K": [616, 417, 219, 88], "600 K": [730, 532, 338, 183], "900 K": [806, 608, 412, 229]}}, "conductivity_over_relaxation_time_1e18_per_ohm_m_s": {"300 K": [0.013, 0.13, 1.3, 9.4], "600 K": [0.0096, 0.096, 0.94, 7.6], "900 K": [0.0071, 0.071, 0.7, 6.0]}, "conductivity_over_relaxation_time_by_axis_1e18_per_ohm_m_s": {"best conducting": {"300 K": [0.032, 0.32, 3.1, 25], "600 K": [0.024, 0.24, 2.3, 18], "900 K": [0.017, 0.17, 1.7, 14]}, "second": {"300 K": [0.0048, 0.047, 0.42, 2.3], "600 K": [0.0031, 0.031, 0.3, 2.7], "900 K": [0.0027, 0.027, 0.27, 2.5]}, "third": {"300 K": [0.0028, 0.027, 0.26, 1.4], "600 K": [0.002, 0.02, 0.2, 1.7], "900 K": [0.0018, 0.018, 0.18, 1.7]}}, "undoped_seebeck_coefficient_microvolt_per_K": {"900 K": -274}, "undoped_seebeck_coefficient_with_scattering_by_density_of_states_microvolt_per_K": {"900 K": -595}, "undoped_seebeck_coefficient_by_axis_microvolt_per_K": {"best conducting": {"900 K": 324}, "second": {"900 K": -1093}, "third": {"900 K": 852}}, "undoped_conductivity_over_relaxation_time_1e18_per_ohm_m_s": {"900 K": 2.4e-05}, "undoped_conductivity_over_relaxation_time_by_axis_1e18_per_ohm_m_s": {"best conducting": {"900 K": 3.6e-05}, "second": {"900 K": 3.2e-05}, "third": {"900 K": 4.3e-06}}, "undoped_carriers_of_each_sign_per_cm3": {"900 K": 1300000000000000.0}, "fermi_level_below_the_valence_band_top_eV": {"300 K": [-0.13, -0.07, -0.01, 0.1], "600 K": [-0.32, -0.2, -0.08, 0.07], "900 K": [-0.53, -0.35, -0.17, 0.03]}, "conductivity_mass_in_electron_masses": {"300 K": [2.1, 2.1, 2.2, 3.0], "600 K": [2.9, 2.9, 3.0, 3.7], "900 K": [4.0, 4.0, 4.0, 4.7]}, "seebeck_mass_in_electron_masses": {"300 K": [2.8, 2.8, 2.8, 2.3], "600 K": [2.6, 2.6, 2.6, 2.5], "900 K": [2.6, 2.6, 2.6, 2.5]}, "highest_power_factor_over_relaxation_time_1e10_W_per_m_K2_s": {"300 K": 8.0, "600 K": 14, "900 K": 18}, "doping_at_that_power_factor_per_cm3": {"300 K": 2e+20, "600 K": 5e+20, "900 K": 9e+20}, "seebeck_coefficient_at_that_power_factor_microvolt_per_K": {"300 K": 168, "600 K": 176, "900 K": 181}, "gap_of_these_bands_eV": 2.04}, "ground_state": {"method": "r²SCAN+rVV10", "program": "dft", "energy_above_hull_meV_per_atom": 0, "magnetic_order": "none"}, "notes_on_the_results": {"notes": ["The bands have a gap of 2.04 eV, against a gap of 2.04 eV without spin–orbit coupling.", "Within 0.3 eV of their top, the valence bands have maxima at the zone-boundary point k = (0, 0, 0.5) (one valley), at the zone-boundary point k = (0.5, 0, −0.5) (one valley, 0.14 eV lower) and at a point near k = (0.5, 0.1, 0.06) (2 valleys, 0.27 eV lower). Here k is in the reciprocal axes of the conventional cell. Valleys with a barrier of under 15 meV between them count as one. Where two bands cross, the interpolation can make the crossing look like a valley.", "The sums count the calculated bands' states within 1.2 eV of the band edges, with BoltzTraP2's limit on the Fermi function's argument (fd._FD_XMAX) set to 60. For the second set, our script finds the mean squared velocity at each energy in bins of 0.005 meV, on up to eight randomly shifted k-meshes.", "BoltzTraP2 interpolated the bands from 1,147 k-points that symmetry leaves distinct, and misses further points near the edges by about 1 meV. The crystal's lattice planes lie up to 11.0 Å apart, so each k-point near a band edge was put on a line of 16 across the zone, at right angles to those planes. As a check, the sums were repeated with lines of half as many, and with a Fourier series that is smoother from one line to the next, each time with other random shifts. That changes the given tables of Seebeck coefficients and conductivities by 3% or less, with a coefficient's size taken as at least 86 μV/K and at most 500.", "The undoped values hang on the gap, and the coefficient above all on the assumption that electrons and holes have the same relaxation time. At 900 K they hold only for a perfect crystal, since a real one's defects can outnumber so few carriers. At 300 and 600 K so few carriers cross the gap that they aren't given."]}, "run_times": {"this_property": ["r²SCAN single point (18 atoms, 24 k-points): 8 s on 4 vCPUs (AMD EPYC).", "r²SCAN single point (18 atoms, 100 k-points): 7 s on 16 vCPUs (AMD EPYC).", "r²SCAN single point with band energies, 3 runs (18 atoms, 24 k-points): from 5 s (bands at 15 k-points) to 11 s (bands at 131 k-points) on 16 vCPUs (AMD EPYC), summing to 22 s.", "r²SCAN+SOC single point with band energies, 2 runs (18 atoms, 24 k-points): 28 s (bands at 51 k-points) and 81 s (bands at 242 k-points) on 16 vCPUs (AMD EPYC).", "r²SCAN+SOC single point with band energies, 4 runs (18 atoms, 24 k-points, bands at 225 k-points): 65 s to 3.0 min each on 16 vCPUs (Intel Xeon), summing to 7.9 min.", "BoltzTraP2, band interpolation and Boltzmann transport, 3 runs (18 atoms, 16 bands): from 21 s (575 irreducible k-points) to 39 s (1,147 irreducible k-points) on 4 vCPUs (Intel Xeon), summing to 99 s.", "BoltzTraP2, band interpolation and search for valleys (18 atoms, 16 bands, 253 irreducible k-points): 2 s on 4 vCPUs (Intel Xeon).", "Together these used 2.8 vCPU-hours."]}}